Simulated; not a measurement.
{"formula": "Eu3FeO6", "space_group": "Cmc2_1", "property": "magnetic ordering temperature, exchange couplings and magnons", "method": {"name": "r²SCAN+U (U = 5.4 eV on Eu and 2.5 eV on Fe) linear response, with a classical Monte Carlo", "program": "The DFT code and UppASD 6.0.2", "known_error": "Our tests had too few crystals with such spins to give its error."}, "notes": ["These values belong to the calculated collinear order, which may well not be the real one, and another order would have others.", "The spins are turned slightly, with all the electrons free to relax, and the energy is mapped on E = −Σ J e·e over pairs of unit vectors, so a positive J favours parallel spins.", "The response is on a k-mesh of 64 points, with 212 empty bands and a smearing of 0.05 eV.", "The Curie–Weiss temperature is much rougher than an ordering temperature, and can have the wrong sign where couplings compete.", "With a U the couplings and magnons may still be too strong. Classical spins order too low, which can hide that in the temperature.", "An element's sites are numbered as they come in the structure.", "The remaining notes are on the crystal's structure and ground state.", "r²SCAN puts Eu's filled 4f levels too high, which narrows the gap of a compound of divalent Eu or closes it, and its volume can be 5% too small. It also binds trivalent Eu too weakly, by about 0.6 eV for each Eu atom beyond its usual error, in our test against measurement.", "Beside the open 4f shell of trivalent Ce, Eu or Yb, the gap in r²SCAN+U usually opens at the 4f levels, and was 4 to 8 times too narrow in our tests on five oxides.", "r²SCAN+U can choose the wrong magnetic order, or give one to a crystal that really has none."], "caution": "Some of these results are doubtful; see the notes after them.", "structure": {"cell": {"a": 9.02, "b": 11.369, "c": 5.515}, "sites": [["Eu", "4a", 0, 0.1056, 0], ["Eu", "8b", 0.1928, 0.3937, 0.0394], ["Fe", "4a", 0, 0.3083, 0.5761], ["O", "4a", 0, 0.2851, 0.2377], ["O", "4a", 0, 0.4588, 0.7232], ["O", "8b", 0.155, 0.2363, 0.7551], ["O", "8b", 0.1602, 0.0155, 0.2713]], "relaxed_in": "r²SCAN+U (U = 2.5 eV on Fe)", "starting_structure": "a calculated one from the Materials Project"}, "values": {"curie_temperature_K": null}, "ground_state": {"method": "r²SCAN+U", "program": "dft", "energy_above_hull_meV_per_atom": 2, "magnetic_order": "ferrimagnetic"}, "notes_on_the_results": {"notes": ["None of the figures below is given as a value, since its Eu has the moment of the trivalent ion, whose real orbital moment cancels its spin, so that the real crystal may lack the model's spins on Eu.", "In this calculation it is an insulator. Its spins are Eu1 5.99, Eu2 5.99 and Fe 4.96 μB, with what they induce around them. The moments on O1 (0.18 μB), O2 (0.22 μB) and O3 (0.22 μB) count as induced, and not as spins.", "The chief couplings in meV, each with the first atom's number of such neighbours and how their spins lie: Eu2–Fe −4.58 (1 at 3.24 Å, opposed), +0.36 (1 at 3.57 Å, opposed), +1.80 (1 at 3.60 Å, opposed), +0.50 (1 at 3.81 Å, opposed); Eu1–Fe −4.31 (1 at 3.28 Å, opposed), +0.77 (1 at 3.93 Å, opposed); Eu2–Eu2 +0.44 (1 at 3.48 Å, parallel); Eu1–Eu1 0.00 (2 at 3.66 Å, parallel); Fe–Fe +1.37 (2 at 5.16 Å, parallel). They are chosen by strength, number and nearness, and the strongest left out is Fe–Fe +0.47 (4 at 5.45 Å, parallel).", "All of one atom's couplings add up to: Eu1 +2.21, Eu2 +1.90, Fe +11.8 meV. In such a sum each counts as positive where it favours this order. The model fades them out between 7 and 14 Å, and each sum is of the faded ones, though the chief couplings are given whole. In the model, parallel spins lie 3.4 meV per spin above this order, with the structure held.", "Cooled in UppASD, the model ends in another collinear order, 2.3 meV per spin below this order. That gain is 50.7% of the cooled state's energy. In that state the Eu2–Fe pairs at 3.60 Å that are opposed in this order have a mean cosine of +1.00, and the Fe–Fe pairs at 5.45 Å that are parallel in this order have a mean cosine of −1.00.", "In a classical Monte Carlo (UppASD) the cooled state orders at 14 K, against 40 K in mean field. That state isn't the collinear order that was calculated. Couplings from small turns may not hold so far from the calculated order, so they suggest only that turning some spins would lower it. The Curie–Weiss temperature is −8.8 K for these classical spins. In a ferrimagnet the Curie–Weiss temperature describes only the susceptibility far above the transition, and says little about the transition itself.", "In our tests this response put near neighbours' couplings up to about 4 meV too far in favour of the order that it started from. With couplings as weak as these, that can decide whether the order is stable, and raise its temperature and its magnons' energies and speeds.", "With the same couplings, quantum spins that all had one S would have mean-field and Curie–Weiss temperatures (S + 1)/S times as large as these classical ones. But the model's moments differ in size, and if the real spins do too, no such factor holds.", "The remaining notes are on the crystal's structure and ground state.", "Its Eu has a moment of about 6 μB, which marks it as trivalent, or nearly so. The real trivalent ion has no moment in its ground state, since its orbital moment, which is left out here, cancels its spin. r²SCAN+U also puts its one empty majority-spin 4f level at or just above the Fermi level, which closes any real gap or makes it far too narrow."]}, "run_times": {"this_property": ["r²SCAN+U single point (20 atoms, 54 k-points, spin-polarised, light settings): 40 s on 4 vCPUs (AMD EPYC).", "r²SCAN+U single point with exchange couplings (20 atoms, 64 k-points, spin-polarised): 12 min on 16 vCPUs (AMD EPYC).", "UppASD, classical Heisenberg Monte Carlo temperature scan with the model's ground state (8 spins and 1,284 couplings per cell, supercells of some thousands of spins): 40 s on 16 vCPUs (AMD EPYC).", "Together these used 3.4 vCPU-hours."]}}